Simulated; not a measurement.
{"formula": "Bi2Ge3Te6", "space_group": "R3m", "property": "surface energy and work function", "of": {"face": "(0 1 -1 8)", "terminations": ["Te, with Bi at 0.36 Å, Te at 0.61 Å, Bi at 0.84 Å, Te at 1.21 Å, Ge at 1.42 Å and Te at 1.83 Å beneath it as cut", "Ge, with Te at 0.54 Å beneath it as cut"]}, "method": {"name": "r²SCAN+rVV10 on a slab", "program": "dft", "known_error": "In our r²SCAN tests, work functions were 0.2 eV too low on average and up to 0.7 (37 faces of 16 crystals), and five elements' mean surface energies within 21% of measurement; compounds' are untested."}, "notes": ["The surface stress is rough: in our test on one face of a metal, it went from 0.8 to 1.9 N/m with the mesh and the thickness.", "Layers, chains or molecules can stay where the learned potential left them, with forces under the limit, so the outer atoms' moves are unsure.", "The cut breaks 7.0 Ge–Te (2.81 to 3.29 Å) and 4.0 Bi–Te (3.04 to 3.25 Å) bonds per nm², for the two new faces together.", "The slab's two sides differ, so its energy and stress are their means, and any pair of numbers is in the order of the terminations.", "The slab is bare and stoichiometric. A learned potential (PET-OMat) chose its cut and starting positions, from which r²SCAN+rVV10 relaxed it, with its middle held. A reconstruction may have been missed, and no other thickness was tried.", "The values leave out spin–orbit coupling.", "The remaining notes are on the crystal's structure and ground state.", "A real form can lie above another if it is made at high pressure or temperature. DFT can also misrank two forms, as r²SCAN puts rutile above anatase, and hcp Co above bcc."], "caution": "The crystal's structure or ground state is in some doubt; see the notes after the results.", "structure": {"cell": {"a": 4.242, "c": 64.659}, "sites": [["Bi", "3a", 0, 0, 0], ["Bi", "3a", 0, 0, 0.2679], ["Ge", "3a", 0, 0, 0.4504], ["Ge", "3a", 0, 0, 0.5398], ["Ge", "3a", 0, 0, 0.7281], ["Te", "3a", 0, 0, 0.0831], ["Te", "3a", 0, 0, 0.185], ["Te", "3a", 0, 0, 0.3615], ["Te", "3a", 0, 0, 0.6343], ["Te", "3a", 0, 0, 0.8051], ["Te", "3a", 0, 0, 0.9067]], "relaxed_in": "r²SCAN+rVV10", "starting_structure": "a calculated one from the Materials Project", "slab": {"atoms": 44, "thickness_A": 13.4, "surface_cell": {"a": 4.24, "b": 23.67, "gamma": 90.0}}}, "values": {"mean_surface_energy_J_per_m2": 0.42, "work_function_eV": [4.51, 4.59], "mean_tensile_surface_stress_averaged_over_directions_N_per_m": 0.5, "outer_atoms_move_out_from_slab_middle_A": [{"Te": -0.06}, {"Ge": -0.39}]}, "ground_state": {"method": "r²SCAN+rVV10", "program": "dft", "energy_above_hull_meV_per_atom": 58, "magnetic_order": "none"}, "notes_on_the_results": {"notes": ["Another cut of this face gives 0.42 J/m², as the mean of its two sides.", "The remaining notes are on the crystal's structure and ground state.", "Another structure of this formula, one built by analogy with a form of Ge₃As₂Te₆, in space group R-3m, lies 15 meV per atom below the crystal.", "The ground state's bands, in r²SCAN+rVV10, touch or overlap only slightly, and that functional can close a real gap."]}, "run_times": {"this_property": ["The learned potential PET-OMat, first guess at the structure, which DFT may not use (11 atoms): 10 s on 4 vCPUs (Intel Xeon).", "The learned potential PET-OMat, screening and relaxations of candidate slabs, 3 runs (at most 112 atoms): from 67 s (1 face) to 4.6 min (15 faces) on 16 vCPUs, summing to 7.1 min.", "r²SCAN+rVV10 relaxation in a fixed cell, 6 runs (cell with vacuum): from 51 s (11 atoms, 81 k-points, 4 steps) to 93 min (66 atoms, 10 k-points, 8 steps) on 16 vCPUs (AMD EPYC), summing to 3.1 h.", "r²SCAN+rVV10 single point, 9 runs: from 20 s (11 atoms, 169 k-points, cell with vacuum) to 10 min (22 atoms, 399 k-points) on 16 vCPUs (AMD EPYC), summing to 32 min.", "r²SCAN+rVV10 single point (66 atoms, 21 k-points, cell with vacuum): 15 min on 32 vCPUs (AMD EPYC).", "r²SCAN+rVV10 single point with band energies (11 atoms, 169 k-points, bands at 16 k-points, cell with vacuum): 19 s on 16 vCPUs (AMD EPYC).", "Together these used 69 vCPU-hours.", "These runs were for 6 cuts of its faces together."]}}